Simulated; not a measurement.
{"series": "HCOOH* → HCO* + OH* on Ir(111)", "what_changes": "the layer that covers the face", "about": "These values are gathered from the members' own records, and the series may have further members that aren't given here. A pair of members is compared in the methods that have both. The methods disagree on it if two put it in opposite orders, each by more than any stated margin, and it's otherwise too close to tell if one is within that margin. Signs are counted likewise. A percentage is null where the mean size is within the margin. Agreement between methods doesn't show that they're right.", "quantities": [{"quantity": "the top above the free molecule, in eV", "methods_and_checks": ["Plane-wave PAW DFT. rev-vdW-DF2 made the structures and vibrations, from starts that learned potentials proposed, and r²SCAN+rVV10, optB88-vdW and RPBE are single points on those structures. optB88-vdW is close kin to rev-vdW-DF2, so their agreement shows little. RPBE has no dispersion, so it binds large fragments too weakly, to the slab and to each other. A star marks what is adsorbed. Energies are electronic, with no zero-point energy unless they say so. PET-MAD ran with D3 dispersion. A covered cell keeps its whole layer, and no barrier to getting through that is counted. Against 15 barriers of small molecules on Ru, Rh, Ir and NiAl, derived from measurements (three are those of functionals that match molecular beams, one of them RPBE), the mean absolute error was 0.41 eV (46% of the mean size) in rev-vdW-DF2, 0.50 (55%) in r²SCAN+rVV10, 0.35 (39%) in optB88-vdW and 0.16 (18%) in RPBE. On average rev-vdW-DF2 put the 7 from the gas 0.56 eV (77%) too low, the 5 splittings on the surface 0.29 eV (31%) too low and the 3 recombinations 0.28 eV (22%) too high. In rev-vdW-DF2, 29 differences between them of over 0.2 eV (0.87 on average) were 58% off, and 86% had the right sign. So rev-vdW-DF2 missed our pass mark (0.2 eV and 25%, with differences under 50% off and 85% right in sign). RPBE met it. Trends between faces are barely tested. No measured case had a halogen, a precursor or a large ligand, or was on Mo or a silicide. That check is of clean faces. Among spectators only two values were checked, water's binding among O on Ru and CO's barrier to burning among O on Rh (with 0.44 of a layer, against the measured 0.5), and the mean absolute error was 0.18 eV (20% of the mean size) in rev-vdW-DF2, 0.33 (37%) in r²SCAN+rVV10, 0.18 (21%) in optB88-vdW and 0.27 (30%) in RPBE. These are too few for a pass."], "members": [{"member": "none", "rev-vdW-DF2": -0.35, "r²SCAN+rVV10": -0.65, "optB88-vdW": -0.37, "RPBE": 0.62}, {"member": "(EtCp)*, 2 in the cell, or 1.2 a nm² (EtCp is ethylcyclopentadienyl, C7H9)", "note": "Its own record lists doubts.", "rev-vdW-DF2": -0.37, "r²SCAN+rVV10": -0.65, "optB88-vdW": -0.41, "RPBE": 0.71}, {"member": "(Cp)*, 3 in the cell, or 1.9 a nm² (Cp is cyclopentadienyl, C5H5)", "note": "Its own record lists doubts. ", "rev-vdW-DF2": -0.31, "r²SCAN+rVV10": -0.59, "optB88-vdW": -0.35, "RPBE": 0.74}, {"member": "(EtCp)*, 3 in the cell, or 1.9 a nm² (EtCp is ethylcyclopentadienyl, C7H9)", "note": "Its own record lists doubts.", "rev-vdW-DF2": -0.31, "r²SCAN+rVV10": -0.59, "optB88-vdW": -0.35, "RPBE": 0.81}, {"member": "(MeCp)*, 3 in the cell, or 1.9 a nm² (MeCp is methylcyclopentadienyl, C6H7)", "note": "Its own record lists doubts.", "rev-vdW-DF2": -0.3, "r²SCAN+rVV10": -0.59, "optB88-vdW": -0.37, "RPBE": 0.85}, {"member": "acac*, 3 in the cell, or 1.9 a nm² (acac is acetylacetonate, C5H7O2)", "note": "Its own record lists doubts.", "rev-vdW-DF2": -0.46, "r²SCAN+rVV10": -0.73, "optB88-vdW": -0.53, "RPBE": 0.6}, {"member": "hfac*, 3 in the cell, or 1.9 a nm² (hfac is hexafluoroacetylacetonate, C5HO2F6)", "note": "Its own record lists doubts.", "rev-vdW-DF2": -0.27, "r²SCAN+rVV10": -0.67, "optB88-vdW": -0.31, "RPBE": 1.3}, {"member": "Me-amd*, 4 in the cell, or 2.5 a nm² (Me-amd is N,N'-dimethylacetamidinate, C4H9N2)", "note": "Its own record lists doubts.", "rev-vdW-DF2": -0.44, "r²SCAN+rVV10": -0.74, "optB88-vdW": -0.49, "RPBE": 0.73}, {"member": "CH2CHCH2*, 3 in the cell, or 2.9 a nm²", "note": "Its own record lists doubts.", "rev-vdW-DF2": -0.32, "r²SCAN+rVV10": -0.65, "optB88-vdW": -0.29, "RPBE": 1.14}, {"member": "PF3*, 3 in the cell, or 2.9 a nm²", "note": "Its own record lists doubts.", "rev-vdW-DF2": -0.31, "r²SCAN+rVV10": -0.6, "optB88-vdW": -0.37, "RPBE": 0.8}, {"member": "acac*, 5 in the cell, or 3.1 a nm² (acac is acetylacetonate, C5H7O2)", "note": "Its own record lists doubts. ", "r²SCAN+rVV10": -0.19, "optB88-vdW": 0.24, "RPBE": 1.99}, {"member": "CO*, 4 in the cell, or 3.9 a nm²", "note": "Its own record lists doubts.", "rev-vdW-DF2": -0.2, "r²SCAN+rVV10": -0.55, "optB88-vdW": -0.21, "RPBE": 1.01}, {"member": "CO*, 8 in the cell, or 7.8 a nm²", "note": "Its own record lists doubts. ", "rev-vdW-DF2": 0.16, "r²SCAN+rVV10": -0.21, "optB88-vdW": 0.14, "RPBE": 1.66}, {"member": "Cl*, 8 in the cell, or 7.8 a nm²", "note": "Its own record lists doubts. ", "rev-vdW-DF2": 0.77, "r²SCAN+rVV10": 0.64, "optB88-vdW": 0.72, "RPBE": 2.22}, {"member": "F*, 12 in the cell, or 11.6 a nm²", "note": "Its own record lists doubts.", "rev-vdW-DF2": -1.05, "r²SCAN+rVV10": -1.38, "optB88-vdW": -1.08, "RPBE": 0.23}]}]}